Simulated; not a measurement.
{"formula": "IrSi3", "space_group": "P6_3mc", "property": "relaxed structure and ground state", "method": {"name": "SCAN", "program": "VASP 6.6.1", "in_general": "The crystal is relaxed with density functional theory in VASP, a plane-wave PAW code, using SCAN, a meta-GGA functional, with spin. DFT starts from a learned potential's guess (PET-MAD or PET-OMat) where that lies near the starting structure, and from the starting structure too where the guess goes far. A few collinear magnetic orders are tried wherever a moment survives, and the relaxation keeps the starting symmetry unless such an order lowers it. All this is at 0 K, for perfectly ordered crystals, without zero-point energy, spin–orbit coupling, a Hubbard U or long-range dispersion forces. VASP gives the energies, forces and stresses, and our own optimiser moves the atoms and the cell, with the stress corrected for the finite cutoff."}, "values": {"volume_Å3_per_atom": 15.13, "density_g_per_cm3": 7.59, "formation_energy_eV_per_atom": 0.096, "band_gap_eV": 0.0, "magnetic_order": "none"}, "structure": {"cell": {"a": 4.715, "c": 6.287}, "sites": [["Ir", "2b", "1/3", "2/3", 0], ["Si", "6c", 0.1676, 0.8324, 0.3316]], "relaxed_in": "SCAN", "starting_structure": "a calculated one from the Materials Project", "before_relaxation": {"space_group": "P6_3mc", "cell": {"a": 4.778, "c": 6.423}, "sites": [["Ir", "2b", "1/3", "2/3", 0], ["Si", "6c", 0.1673, 0.8327, 0.3268]]}}, "notes_on_the_results": {"notes": ["Relaxed IrSi₃: space group P6_3mc, 8 atoms in the primitive cell, 15.13 Å³ per atom, 7.59 g/cm³", "Neighbours: Ir has 9 Si (3 at 2.49 and 6 at 2.58 Å). Si has 4 Si (2 at 2.34 and 2 at 2.37 Å) and 3 Ir (1 at 2.49 and 2 at 2.58 Å).", "Formation energy: 0.096 eV per atom, from fcc Ir (space group Fm-3m) and Si (space group Fd-3m).", "Magnetism: no moments survive from a start with parallel spins.", "Band gap (SCAN): none, so it is a metal. The density of states at the Fermi level, averaged over about 0.1 eV, is 0.72 per eV per atom."]}, "run_times": {"this_calculation": ["The learned potential PET-MAD, first guess at the structure, which DFT may not use (8 atoms): 11 s on 4 vCPUs (Intel Xeon).", "VASP, SCAN single point, 2 runs (8 atoms): 67 s (48 k-points, spin-polarised, light settings) and 1.7 min (567 k-points) on 4 vCPUs (AMD EPYC).", "The learned potential PET-OMat, finite-difference Hessian to precondition DFT's relaxation, 2 runs (8 atoms): 9 to 11 s each on 4 vCPUs.", "VASP, SCAN relaxation (8 atoms, 245 k-points, 3 steps): 3.4 min on 4 vCPUs (AMD EPYC).", "VASP, SCAN relaxation (8 atoms, 567 k-points, 3 steps): 93 s on 16 vCPUs (Intel Xeon).", "VASP, SCAN single point with band energies (8 atoms, 567 k-points, bands at 104 k-points): 5.5 min on 4 vCPUs (AMD EPYC).", "Together these used 73 vCPU-minutes."]}}